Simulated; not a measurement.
{"formula": "WRu5", "space_group": "Amm2", "property": "optical response and colour of a metal", "method": {"name": "r²SCAN", "program": "dft", "known_error": "In our tests on 21 metals, its reflectance near 633 nm missed the measured one by 4 percentage points in the median, but by 19 to 28 in copper, TiN and AuAl₂, and in an earlier test by 38 in VN."}, "notes": ["The spectrum is that of independent particles, without local fields or spin–orbit coupling. The free electrons' damping isn't calculated, but taken as 0.1 eV. The transitions between bands are smeared by 0.1 eV, and their lifetimes, which would smooth peaks and dips, are left out.", "A reflectance is a flat surface's at normal incidence, and the colour is that of its mirror reflection in daylight. They and ε are means over polarisations. The film is free-standing and has that mean ε, and the sunlight is AM1.5G. The sphere is far smaller than the wavelength, and a value for a range is a mean over photon energy. The dip is the lowest clear local minimum from 390 to 750 nm, and its place is only rough.", "The lowest plasmon is taken as the first energy at which ε₁ rises through zero with an ε₂ under 2, or under 5 if that zero is sharp. The strongest peak of energy loss can lie far higher. Over 8 eV ε₁ often grazes zero, so the plasmon can be many eV wide, and another zero could have counted. Its energy hasn't been tested against measurement."], "caution": "The crystal's structure or ground state is in some doubt; see the notes after the results.", "values": {"unscreened_plasma_energy_of_free_electrons_eV": 6.32, "least_unscreened_plasma_energy_over_polarisations_eV": 5.19, "polarisation_of_plasmon_and_onset": "along b", "lowest_plasmon_eV": 10.98, "interband_onset_eV": null, "reflectance_percent": {"450 nm": 67, "550 nm": 66, "633 nm": 65, "650 nm": 65}, "permittivity_at_633_nm": {"ε1": 3.4, "ε2": 45}, "dip_in_reflectance": {"wavelength_nm": 690, "reflectance_percent": 65}, "interband_ε2": {"0.5 eV": 140, "0.75 eV": 66, "1 eV": 46, "1.25 eV": 42, "1.5 eV": 40, "2 eV": 45, "3 eV": 33, "5 eV": 12}, "colour_CIELAB": {"L*": 85, "a*": 0, "b*": -1, "C*": 1}, "sunlight_absorbed_by_an_opaque_piece_percent": 30, "daylight_through_a_10_nm_film_percent": 8, "width_of_hyperbolic_range_eV": 0.0, "absorption_of_a_small_sphere_in_water_um2_per_um3": {"400 to 700 nm": 6.6, "700 to 1350 nm": 3.0}, "mean_interband_ε2_from_800_to_2500_nm": 59}, "structure": {"cell": {"a": 4.309, "b": 2.732, "c": 14.162}, "sites": [["W", "2a", 0, 0, 0], ["Ru", "2a", 0, 0, 0.3292], ["Ru", "2a", 0, 0, 0.6663], ["Ru", "2b", 0.5, 0, 0.1109], ["Ru", "2b", 0.5, 0, 0.4428], ["Ru", "2b", 0.5, 0, 0.7775]], "relaxed_in": "r²SCAN", "starting_structure": "a calculated one from the Alexandria database"}, "ground_state": {"method": "r²SCAN", "program": "dft", "energy_above_hull_meV_per_atom": 48, "magnetic_order": "none"}, "notes_on_the_results": {"notes": ["The free electrons' plasma energy is 6.32 eV (6.4 along a, 7.2 along b and 5.2 along c). The plasmon is given for light polarised along b, where the crystal conducts best. That polarisation's ε₁ first rises through zero at 1.31 eV, but with an ε₂ of 43 that is too damped to count as a plasmon. The lowest zero that is sharp, or has little loss, is the plasmon at 10.98 eV.", "For light polarised along b, the ε₂ of the transitions between bands is already over 1 at 0.3 eV, the lowest energy that is looked at, so no onset is given. A clear window, in which it stays under 1 just above the plasmon, is looked for only where the plasmon lies under 5 eV.", "At 633 nm, by axis, ε is −8.1 + 40i along a, 5.7 + 52i along b and 13 + 44i along c. Depending on the polarisation, it reflects 68% along a, 66% along b and 62% along c, a contrast of 5 points by the unrounded values.", "The absorption of a small sphere of it in water has no strong, clear peak between 0.5 and 5 eV, but rises to 29 μm² per μm³ by 5 eV. The sphere's plasmon needs ε₁ near −3.5 and a small ε₂.", "From 1.25 eV to 2.57 eV, ε₁ is negative for one polarisation and positive for another. But to count as hyperbolic it has to be larger in size than ε₂ in both, and no such range is 0.05 eV wide. Within that stretch it comes nearest at 1.56 eV, where ε is −17 + 41i along a, 8.4 + 43i along b and 11 + 40i along c.", "The remaining notes are on the crystal's structure and ground state.", "Another structure of this formula, one from Alexandria in space group P-62m, lies 29 meV per atom below the crystal."]}, "run_times": {"this_property": ["r²SCAN single point with independent-particle optics (6 atoms, 864 k-points, 432-point k-mesh for the optics, 108 bands, k·p interpolation between the k-points): 4.0 min on 4 vCPUs (Intel Xeon)."]}}